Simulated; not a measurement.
{"formula": "C19H15FeNO3", "space_group": "P-1", "property": "band gap", "method": {"name": "HSE06, without phonons or spin–orbit coupling, but for the values that name the coupling", "program": "dft", "known_error": ""}, "notes": ["If this gap lies between the filled and the empty d levels of Fe, HSE06 may overstate it, since in pyrite it sets such levels over 1 eV farther apart than GW does (Zhang and Jiang, 2021, Front. Chem. 9, 747972).", "HSE06's band edges were sought on its k-mesh, at points where the ground state's bands lie at or near their edges, and where its own levels pointed to a narrower gap. So a place that symmetry doesn't fix is usually taken from those bands, and is only rough.", "Coordinates of k are in the reciprocal axes of the conventional cell."], "values": {"band_gap_eV": 2.63, "gap_type": "indirect, but nearly direct", "valence_top_at": "zone-boundary point k = (0, 0, 0.5)", "conduction_bottom_at": "near k = (0.33, 0.5, 0.5)", "least_direct_gap_eV": 2.65, "least_direct_gap_at": "near k = (0.33, 0.5, 0.5)", "band_gap_with_spin_orbit_eV": 2.62}, "structure": {"cell": {"a": 5.777, "b": 10.577, "c": 12.338, "alpha": 77.98, "beta": 81.91, "gamma": 83.93}, "sites": [["N", "2i", 0.0619, 0.1259, 0.0469], ["H", "2i", 0.0342, 0.2922, 0.8151], ["H", "2i", 0.045, 0.7666, 0.5397], ["H", "2i", 0.0625, 0.4305, 0.6025], ["H", "2i", 0.0993, 0.551, 0.9091], ["H", "2i", 0.1448, 0.6856, 0.6987], ["H", "2i", 0.2142, 0.937, 0.7617], ["H", "2i", 0.3247, 0.0414, 0.5738], ["H", "2i", 0.3165, 0.828, 0.4182], ["H", "2i", 0.3582, 0.4334, 0.0083], ["H", "2i", 0.3751, 0.4702, 0.4366], ["H", "2i", 0.3288, 0.4498, 0.7483], ["H", "2i", 0.4143, 0.698, 0.0972], ["H", "2i", 0.3956, 0.1261, 0.7481], ["H", "2i", 0.4004, 0.7093, 0.8308], ["H", "2i", 0.4917, 0.02, 0.0798], ["Fe", "2i", 0.236, 0.4702, 0.2301], ["C", "2i", 0.0183, 0.3276, 0.2469], ["C", "2i", 0.0266, 0.9383, 0.3397], ["C", "2i", 0.0368, 0.9806, 0.7582], ["C", "2i", 0.0418, 0.3971, 0.1347], ["C", "2i", 0.0956, 0.5852, 0.3399], ["C", "2i", 0.1094, 0.6578, 0.2281], ["C", "2i", 0.1248, 0.1825, 0.4731], ["C", "2i", 0.1315, 0.0448, 0.1498], ["C", "2i", 0.1539, 0.0942, 0.5667], ["C", "2i", 0.2493, 0.2754, 0.2731], ["C", "2i", 0.2614, 0.8882, 0.3423], ["C", "2i", 0.284, 0.3891, 0.091], ["C", "2i", 0.3167, 0.208, 0.3818], ["C", "2i", 0.3276, 0.5343, 0.3613], ["C", "2i", 0.349, 0.6518, 0.1807], ["C", "2i", 0.3635, 0.9959, 0.1518], ["C", "2i", 0.4127, 0.3146, 0.1758], ["C", "2i", 0.4257, 0.916, 0.2494], ["C", "2i", 0.4843, 0.5755, 0.2629], ["O", "2i", 0.1475, 0.8409, 0.9575], ["O", "2i", 0.2155, 0.1562, 0.9688], ["O", "2i", 0.4755, 0.8256, 0.606]], "relaxed_in": "r²SCAN+rVV10", "starting_structure": "a measured one from the Crystallography Open Database"}, "ground_state": {"method": "r²SCAN+rVV10", "program": "dft", "energy_above_hull_meV_per_atom": 317, "band_gap_eV": 1.27, "magnetic_order": "none"}, "notes_on_the_results": {"notes": ["The gap with spin–orbit coupling is HSE06's, less the 0.01 eV that the coupling takes from the gap in r²SCAN on this structure.", "The remaining notes are on the crystal's structure and ground state.", "Its volume ends 6% smaller than in the measured structure from which it began. The calculation leaves out thermal and zero-point expansion."]}, "run_times": {"this_property": ["HSE06 single point with band energies (78 atoms, 12 k-points, bands at 7 k-points): 74 s on 32 vCPUs (Intel Xeon).", "r²SCAN single point, 2 runs (78 atoms): 11 s (16 k-points) and 16 s (63 k-points) on 16 vCPUs (AMD EPYC).", "r²SCAN single point with band energies, 2 runs (78 atoms, 16 k-points): 19 s (bands at 53 k-points) and 20 s (bands at 62 k-points) on 16 vCPUs (AMD EPYC).", "r²SCAN+SOC single point with band energies (78 atoms, 16 k-points, with a search for the band edges over many further k-points): 34 s on 16 vCPUs (AMD EPYC).", "Together these used 66 vCPU-minutes.", "Of these, the runs added for a study of the band edges with spin–orbit coupling (methods run: r²SCAN, r²SCAN+SOC) used 27 vCPU-minutes.", "A calculation may also rest on runs that weren't added for it."]}}